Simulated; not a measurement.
{"formula": "K2CeAg2Se4", "space_group": "C2/m", "property": "effective masses", "method": {"name": "r²SCAN+rVV10 without spin–orbit coupling or phonons, as the bare bands' conductivity masses, averaged over each edge's carriers at 300 K", "program": "The DFT code and BoltzTraP2 26.3.1"}, "notes": ["A carrier's mass is the harmonic mean over directions.", "The distance to the next band is the least at one k-point, among the states within 0.1 eV of the edge.", "Values are capped at 50 mₑ. A heavier mass is only rough, and the interpolation's noise can make it far too light.", "Coordinates of k are in the reciprocal axes of the conventional cell.", "The remaining notes are on the crystal's structure and ground state.", "r²SCAN leaves the 4f electron of trivalent Ce at the Fermi level, which can make an insulator a metal. A partly filled 4f shell has several states in r²SCAN, and a calculation can end in one that is up to 0.1 eV per atom above the lowest.", "r²SCAN+rVV10 puts Cu's and Ag's filled d levels too high, so such a compound's gap is typically 0.6 to 1.1 eV too narrow, and can close."], "caution": "Some of these results are doubtful; see the notes after them.", "structure": {"cell": {"a": 15.303, "b": 4.236, "c": 7.865, "beta": 110.47}, "sites": [["K", "4i", 0.1346, 0, 0.5714], ["Ag", "4i", 0.318, 0, 0.0139], ["Ce", "2a", 0, 0, 0], ["Se", "4i", 0.1968, 0, 0.2046], ["Se", "4i", 0.4901, 0, 0.2447]], "relaxed_in": "r²SCAN+rVV10", "starting_structure": "a calculated one from the Alexandria database"}, "values": {"electron_mass_mₑ": 27, "electron_masses_by_direction_mₑ": {"along b": 9.3, "at 4° from c": "over 50", "at 4° from the normal to the bc plane": "over 50"}, "electron_density_of_states_mass_mₑ": 27, "effective_density_of_conduction_states_at_300_K_per_cm3": 3.4e+21, "conduction_bottom_at": "zone-boundary point k = (0.5, 0.5, −0.5)", "distance_to_the_next_conduction_band_eV": 0.0, "hole_mass_mₑ": 1.2, "hole_masses_by_direction_mₑ": {"along b": 0.44, "at 16° from a": 7.0, "at 16° from the normal to the ab plane": 14}, "hole_density_of_states_mass_mₑ": 2.6, "effective_density_of_valence_states_at_300_K_per_cm3": 1.1e+20, "valence_top_at": "Γ", "distance_to_the_next_valence_band_eV": 0.4}, "ground_state": {"method": "r²SCAN+rVV10", "program": "dft", "energy_above_hull_meV_per_atom": 0, "magnetic_order": "none"}, "notes_on_the_results": {"notes": ["Electrons, whose edge lies at the zone-boundary point k = (0.5, 0.5, −0.5): 9.29 mₑ along b, 340 at 4° from c and 2100 at 4° from the normal to the bc plane, with a harmonic mean of 27.0. Their density-of-states mass, with all bands and valleys, is 26.5 mₑ. At the edge's own wavevector, the next band lies 0.03 eV higher. Among the states within 0.1 eV of the edge, that vertical distance falls to zero.", "The gap of these bands, 0.39 eV, is well under HSE06's with spin–orbit coupling, 1.01, so their edges may be other states than the real ones, or have other shapes.", "The conduction band may be cerium's 4f, which r²SCAN misplaces.", "The remaining notes are on the crystal's structure and ground state.", "Its Ce comes out tetravalent, with no moment, which is doubtful in a compound without N, O, F or Cl: in our tests Ce was trivalent in all 30 such compounds that had a gap and a measured structure, though most of their formulas ask for that. So the real crystal, if it exists, may have moments on Ce, and then a narrower gap or none, whatever the method's usual error."], "on_the_method": {"known_error": "We have no test on bands as narrow as its electrons', whose masses depend strongly on the functional, and whose real carriers often hop as small polarons."}}, "run_times": {"this_property": ["r²SCAN+rVV10 single point with band energies, 5 runs (9 atoms, 108 k-points): from 8 s (bands at 291 k-points) to 12 s (bands at 320 k-points) on 16 vCPUs, summing to 49 s.", "r²SCAN+rVV10 single point with band energies (9 atoms, 108 k-points, bands at 1 k-point): 22 s on 4 vCPUs (Intel Xeon).", "BoltzTraP2, band interpolation and Boltzmann transport (9 atoms, 9 bands, 580 irreducible k-points): 11 s on 4 vCPUs (AMD EPYC).", "Together these used 15 vCPU-minutes."]}}